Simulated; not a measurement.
{"formula": "Ta2NbTe4Se2", "space_group": "P3m1", "property": "electric field gradients and quadrupole couplings", "method": {"name": "r²SCAN+rVV10", "program": "dft", "known_error": "In our tests on 74 crystals, none a known magnet or with a U, 83 quadrupole couplings lay typically 10% from the measured ones, but small ones can be far off, and in four salts with nearly degenerate d orbitals Fe's Mössbauer splittings were mostly 1.6 to 3 times too large."}, "notes": ["The gradients are for atoms at rest. Vzz is the tensor's principal value of largest size. A coupling is the size of eQVzz/h, for the isotope's tabulated quadrupole moment Q (Stone, IAEA, INDC(NDS)-0833, 2021). A site's number counts its element's sites in the structure's order.", "Spin–orbit coupling is left out, which can move the gradients at and beside Ta and Te. In our tests it moved some heavy elements' by next to nothing, and Bi's in Bi₂Se₃ by over half.", "The gradients are those of the magnetic state, whose order, uneven filling of the orbitals or slight distortion can give a site a gradient or an asymmetry that the structure's symmetry forbids. Where it makes a site's atoms differ, the largest is given. An NQR line leaves out the hyperfine field of that order, which would split it.", "The remaining notes are on the crystal's structure and ground state.", "r²SCAN+rVV10 can give a metal moments that are too large, or that the real one lacks, and can choose the wrong order."], "caution": "The crystal's structure or ground state is in some doubt; see the notes after the results.", "values": {"sites": {"Ta1": {"Vzz_1e21_V_per_m2": -20.2, "asymmetry": 0.0, "isotope": "181Ta", "quadrupole_coupling_size_MHz": 1545, "highest_NQR_line_MHz": 331}, "Ta2": {"Vzz_1e21_V_per_m2": -20.1, "asymmetry": 0.0, "isotope": "181Ta", "quadrupole_coupling_size_MHz": 1538, "highest_NQR_line_MHz": 330}, "Nb": {"Vzz_1e21_V_per_m2": -7.94, "asymmetry": 0.0, "Vzz_axis": "along c", "isotope": "93Nb", "quadrupole_coupling_size_MHz": 61.4, "highest_NQR_line_MHz": 10.2}, "Te1": {"Vzz_1e21_V_per_m2": -10.3, "asymmetry": 0.0}, "Te2": {"Vzz_1e21_V_per_m2": -11.1, "asymmetry": 0.0}, "Te3": {"Vzz_1e21_V_per_m2": -10.4, "asymmetry": 0.0}, "Te4": {"Vzz_1e21_V_per_m2": -12.1, "asymmetry": 0.0}, "Se1": {"Vzz_1e21_V_per_m2": -7.8, "asymmetry": 0.0}, "Se2": {"Vzz_1e21_V_per_m2": -8.62, "asymmetry": 0.0}}}, "structure": {"cell": {"a": 3.609, "c": 21.229}, "sites": [["Ta", "1a", 0, 0, 0], ["Ta", "1b", "1/3", "2/3", 0.3354], ["Nb", "1a", 0, 0, 0.6531], ["Te", "1a", 0, 0, 0.2483], ["Te", "1a", 0, 0, 0.4224], ["Te", "1b", "1/3", "2/3", 0.087], ["Te", "1b", "1/3", "2/3", 0.9129], ["Se", "1b", "1/3", "2/3", 0.5764], ["Se", "1b", "1/3", "2/3", 0.7297]], "relaxed_in": "r²SCAN+rVV10", "starting_structure": "a calculated one from the Alexandria database"}, "ground_state": {"method": "r²SCAN+rVV10", "program": "dft", "energy_above_hull_meV_per_atom": 63, "magnetic_order": "antiferromagnetic", "kind_of_order_is_decided_in_this_method": false}, "notes_on_the_results": {"notes": ["By Löwdin's projections, Nb's d orbitals hold 4.00 electrons, and dxy + dx²−y² − (dxz + dyz)/2 − dz² is −0.05, with z along the axis of Vzz. These counts move charge from anions to cations, so they compare only between sites with like neighbours, and to about 0.03 electron. A positive imbalance makes Vzz more positive, but uneven p orbitals, which aren't counted, often outweigh it.", "At Ta1, Ta2, Te1, Te2, Te3, Te4, Se1 and Se2, a coarser mesh of k-points may change the gradient by up to a quarter, or by 0.04 × 10²¹ V/m² where it is small.", "The remaining notes are on the crystal's structure and ground state.", "The magnetic order is undecided, since the lowest states are too close to rank with confidence."]}, "run_times": {"this_property": ["r²SCAN+rVV10 single point with electric field gradients, 2 runs (18 atoms, spin-polarised): 2.0 min (576 k-points) and 3.5 min (225 k-points) on 16 vCPUs.", "r²SCAN+rVV10 single point (18 atoms, 225 k-points, spin-polarised): 3.0 min on 16 vCPUs (Intel Xeon).", "Together these used 2.3 vCPU-hours."]}}